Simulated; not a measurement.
{"material": "BaSi₆ on GaN(10-10)", "family": "contacts to nitride semiconductors", "design": {"semiconductor": "GaN", "face": "(10-10)", "contact": "BaSi6"}, "name": "BaSi₆ on GaN(10-10)", "semiconductor": "GaN", "semiconductor_face": "(10-10)", "contact": "BaSi6", "contact_structure": "relaxed from COD 8103027", "contact_space_group": "Cmcm", "spin": "none, so any magnetic order is left out", "terminating_element": null, "segregated_element": null, "method": "Periodic cells of alternating semiconductor and contact, each with two interfaces and its own orientation of the contact, which takes the strain. The learned potential PET-MAD chose each cell's endings and arrangement. Our DFT code then relaxed all but the semiconductor's middle in r²SCAN (PAW, 480 eV). A barrier joins r²SCAN's Fermi level to the bulk's HSE06 band edges through the electrostatic potential in that middle, with spin–orbit coupling in the valence edge. It and the interface energy are means of the cell's two interfaces. The interface energy is against the bulk semiconductor and the strained contact, whose strain energy is the learned potential's, at the chemical potentials given, which are in the middle of any range that is left free, and against the pure element for any added atoms. That with no reservoir has each cell at the potentials that favour it least, of those that the two crystals allow. A relaxation has settled once its forces are under 0.12 eV/Å and the next step promises under 0.03 eV, or once they are under 0.35 eV/Å and two steps have gained under 0.03 eV.", "check_against_measurements": {"summary": "This method failed its comparison with measurements on such contacts. Against published electron barriers of 13 contacts on GaN and AlN, it was 1.16 eV off (root mean square), though studies of n-type and p-type layers differ by more than that among themselves. Within one study, the difference between two contacts was 1.00 eV off, which is worse than the 0.42 eV of predicting none. AlGaN₂, BN, most compounds and interface energies are unchecked. That comparison came before the search was made to favour stoichiometric faces, and a rerun of most of its cases was still worse than predicting none. The calculated gaps of GaN and AlN are 3.15 and 5.61 eV, against a measured 3.43 (Liu et al., MRS Proceedings) and 6.02 (Physical Review B 82, 075208, 2010). So these values are this method's, and aren't known to be a real contact's.", "properties": {}}, "notes": ["with one cell, the barrier is that of the arrangement found, and another search could give a different one", "every interface is clean and at 0 K; the search lets the outer 3 to 4 Å of each crystal mix, which for a reactive metal can take up most or all of the contact, as that may be only 11 Å thick", "the search is short and can miss the lowest arrangement, and the barriers have no image lowering or band bending", "the k-mesh is shifted to leave out the zone's centre, so states at a band's very edge aren't sampled; a negative barrier means that the Fermi level lies in the band, and its size is rough", "VASP supplied the band edges' small steps from the k-mesh to the true extrema, and the spin–orbit shift", "in choosing the cells, any more or less N than a stoichiometric face has was priced at whichever end of the semiconductor's range of chemical potentials favours it least"], "electron_barrier_eV": 0.53, "hole_barrier_eV": 2.63, "hse06_band_gap_eV": 3.15, "interface_energy_J_per_m2": 0.19, "interface_energy_with_no_reservoir_J_per_m2": 0.63, "values_are": "means over the cells", "cells_without_a_result": 0, "barrier_standard_error_eV": 0.27, "barrier_standard_error_is": "from the 0.27 eV by which such a contact's cells usually scatter", "chemical_potentials_against_the_elements_eV": {"Ga": -0.65, "N": -0.65, "Ba": -0.32, "Si": -0.05}, "cells": [{"contact_face": "(001)", "contact_strains_percent": [-0.4, -4.8], "area_angstrom2": 66.2, "formula": "Ba9Ga64N68Si36", "electron_barrier_eV": 0.53, "hole_barrier_eV": 2.63, "interface_energy_J_per_m2": 0.19, "k_mesh": [4, 4, 1], "largest_force_eV_per_angstrom": 0.103, "relaxation_settled": true, "thickest_mixed_layer_angstrom": 0.0, "contact_atoms": 45, "contact_atoms_over_3.6_angstrom_from_the_semiconductors": 29, "structure_from_the_learned_potential": {"lattice_angstrom": [[6.377, 5.194, 0.0], [-6.377, 5.194, 0.0], [3.186, -2.574, 37.871]], "species": ["Si", "Si", "Si", "Si", "Si", "Si", "Si", "Si", "Si", "Ba", "Ba", "Ba", "N", "N", "Ga", "Ga", "N", "N", "N", "N", "Ga", "Ga", "N", "Ga", "N", "N", "Ga", "Ga", "Ga", "N", "Ga", "N", "Ga", "Ga", "N", "N", "N", "Ga", "N", "N", "N", "N", "Ga", "Ga", "Ga", "Ga", "Ga", "N", "Ga", "N", "Ga", "N", "Ga", "N", "Ga", "N", "Ga", "N", "Ga", "N", "Ga", "N", "Ga", "N", "Ga", "N", "Ga", "N", "Ga", "N", "Ga", "N", "Ga", "N", "Ga", "N", "Ga", "N", "Ga", "N", "Ga", "N", "Ga", "N", "Ga", "N", "Ga", "N", "Ga", "N", "Ga", "N", "Ga", "N", "Ga", "N", "Ga", "N", "Ga", "N", "Ga", "N", "Ga", "N", "Ga", "N", "Ga", "N", "Ga", "N", "Ga", "Ga", "Ga", "Ga", "N", "N", "N", "N", "Ga", "N", "N", "N", "Ga", "Ga", "N", "Ga", "N", "Ga", "Ga", "Ga", "N", "N", "Ga", "N", "Ga", "Ga", "N", "N", "N", "N", "Ga", "Ga", "N", "N", "Ba", "Ba", "Ba", "Si", "Si", "Si", "Si", "Si", "Si", "Si", "Si", "Si", "Si", "Si", "Si", "Si", "Si", "Si", "Si", "Si", "Si", "Ba", "Ba", "Ba", "Si", "Si", "Si", "Si", "Si", "Si", "Si", "Si", "Si"], "cartesian_positions_angstrom": [[3.212, 3.403, -15.265], [-1.075, 3.345, -15.229], [1.118, 8.539, -15.229], [-3.169, 6.282, -14.755], [-1.062, 1.008, -14.705], [1.102, 6.203, -14.703], [-5.236, 5.345, -13.832], [-1.104, 5.344, -13.828], [3.212, 5.255, -13.772], [0.9, 3.023, -12.473], [-0.841, 8.214, -12.456], [-3.169, 3.107, -12.345], [-5.219, 5.329, -12.16], [-1.13, 5.323, -12.156], [-4.84, 5.099, -10.264], [-1.53, 5.098, -10.262], [1.6, 8.347, -10.159], [-1.602, 3.155, -10.153], [-1.585, 8.456, -10.033], [1.585, 3.263, -10.034], [4.783, 5.082, -9.727], [1.593, 5.083, -9.729], [-3.187, 5.787, -9.376], [-3.188, 7.73, -9.246], [0.038, 0.638, -9.208], [-0.037, 5.833, -9.206], [-0.046, 2.591, -9.187], [0.047, 7.786, -9.184], [3.187, 7.836, -9.172], [3.188, 5.867, -9.146], [-3.188, 5.193, -7.438], [3.188, 3.207, -7.368], [0.041, 10.37, -7.319], [-0.04, 5.176, -7.317], [-3.19, 3.241, -7.341], [-0.009, 3.226, -7.343], [0.009, 8.421, -7.342], [3.188, 5.153, -7.247], [-4.754, 5.833, -6.457], [-1.623, 5.832, -6.457], [4.799, 5.828, -6.436], [1.577, 5.828, -6.435], [1.595, 2.59, -6.436], [-1.594, 7.784, -6.436], [-1.598, 2.6, -6.423], [1.599, 7.793, -6.422], [1.589, 5.188, -4.577], [1.594, 3.235, -4.602], [-1.602, 5.195, -4.596], [-1.596, 3.24, -4.595], [4.789, 5.188, -4.578], [-1.595, 8.43, -4.602], [-4.774, 5.195, -4.596], [1.595, 8.434, -4.595], [0.0, 2.599, -3.682], [0.0, 0.642, -3.682], [-3.188, 2.599, -3.682], [3.188, 5.836, -3.682], [3.188, 2.599, -3.682], [-3.188, 5.836, -3.682], [0.0, 7.792, -3.682], [0.0, 5.836, -3.682], [3.188, 5.196, -1.841], [3.188, 3.239, -1.841], [0.0, 5.196, -1.841], [0.0, 3.239, -1.841], [0.0, 0.002, -1.841], [0.0, 8.433, -1.841], [-3.188, 5.196, -1.841], [-3.188, 3.239, -1.841], [1.594, 2.599, -0.92], [-4.783, 5.836, -0.92], [-1.594, 2.599, -0.92], [4.783, 5.836, -0.92], [-1.594, 7.792, -0.92], [-1.594, 5.836, -0.92], [1.594, 7.792, -0.92], [1.594, 5.836, -0.92], [4.783, 5.196, 0.92], [-1.594, 8.433, 0.92], [1.594, 5.196, 0.92], [1.594, 3.239, 0.92], [-4.783, 5.196, 0.92], [1.594, 8.433, 0.92], [-1.594, 5.196, 0.92], [-1.594, 3.239, 0.92], [3.188, 2.599, 1.841], [-3.188, 5.836, 1.841], [0.0, 2.599, 1.841], [0.0, 0.642, 1.841], [0.0, 7.792, 1.841], [0.0, 5.836, 1.841], [-3.188, 2.599, 1.841], [3.188, 5.836, 1.841], [0.0, 0.002, 3.682], [0.0, 8.433, 3.682], [3.188, 5.196, 3.682], [3.188, 3.239, 3.682], [-3.188, 5.196, 3.682], [-3.188, 3.239, 3.682], [0.0, 5.196, 3.682], [0.0, 3.239, 3.682], [-1.599, 7.787, 4.578], [-1.594, 5.834, 4.601], [1.586, 2.601, 4.597], [-4.784, 5.839, 4.595], [1.6, 7.787, 4.578], [1.594, 5.834, 4.601], [-1.585, 2.601, 4.597], [4.783, 5.839, 4.595], [4.788, 5.204, 6.423], [-4.787, 5.204, 6.424], [-1.594, 5.194, 6.436], [1.594, 5.194, 6.436], [-1.61, 8.433, 6.435], [1.612, 8.433, 6.435], [1.566, 3.243, 6.457], [-1.564, 3.243, 6.457], [0.001, 7.76, 7.246], [3.197, 5.833, 7.342], [-3.197, 5.832, 7.342], [-0.0, 0.653, 7.342], [3.231, 7.783, 7.318], [-3.228, 7.782, 7.318], [0.0, 5.812, 7.367], [0.001, 2.606, 7.438], [0.001, 8.478, 9.146], [0.0, 10.447, 9.174], [3.236, 5.202, 9.185], [-3.234, 5.2, 9.186], [3.153, 3.25, 9.206], [-3.15, 3.248, 9.208], [0.001, 5.146, 9.244], [0.002, 3.203, 9.376], [1.596, 7.693, 9.728], [-1.593, 7.693, 9.729], [-1.603, 5.873, 10.032], [1.603, 5.872, 10.033], [-4.789, 5.766, 10.155], [4.788, 5.766, 10.159], [1.66, 2.517, 10.264], [-1.652, 2.518, 10.265], [2.059, 2.742, 12.157], [-2.036, 2.748, 12.16], [0.01, 0.537, 12.345], [2.338, 5.636, 12.459], [-2.303, 5.641, 12.467], [0.016, 7.876, 13.778], [2.076, 2.77, 13.828], [-2.055, 2.771, 13.83], [-4.258, 3.63, 14.707], [4.283, 3.63, 14.706], [0.011, 3.708, 14.755], [4.3, 5.965, 15.23], [-4.272, 5.966, 15.231], [0.015, 6.021, 15.267], [0.014, 0.877, 16.374], [-2.139, 6.063, 16.346], [2.169, 6.062, 16.347], [0.015, 3.187, 17.067], [-2.111, 8.356, 17.045], [2.141, 8.356, 17.046], [0.014, 9.274, 17.725], [-2.126, 4.096, 17.716], [2.156, 4.094, 17.717], [0.013, 6.326, 18.936], [4.269, 6.348, 18.936], [-4.242, 6.347, 18.936], [0.015, 9.273, 20.144], [-2.125, 4.096, 20.15], [2.156, 4.095, 20.151], [0.015, 3.183, 20.804], [-2.111, 8.353, 20.825], [2.142, 8.352, 20.824], [0.018, 0.872, 21.502], [-2.134, 6.06, 21.528], [2.171, 6.059, 21.528]]}, "structure_relaxed_in_r2scan": {"lattice_angstrom": [[6.377, 5.194, 0.0], [-6.377, 5.194, 0.0], [3.185, -2.586, 37.759]], "species": ["Si", "Si", "Si", "Si", "Si", "Si", "Si", "Si", "Si", "Ba", "Ba", "Ba", "N", "N", "Ga", "Ga", "N", "N", "N", "N", "Ga", "Ga", "N", "Ga", "N", "N", "Ga", "Ga", "Ga", "N", "Ga", "N", "Ga", "Ga", "N", "N", "N", "Ga", "N", "N", "N", "N", "Ga", "Ga", "Ga", "Ga", "Ga", "N", "Ga", "N", "Ga", "N", "Ga", "N", "Ga", "N", "Ga", "N", "Ga", "N", "Ga", "N", "Ga", "N", "Ga", "N", "Ga", "N", "Ga", "N", "Ga", "N", "Ga", "N", "Ga", "N", "Ga", "N", "Ga", "N", "Ga", "N", "Ga", "N", "Ga", "N", "Ga", "N", "Ga", "N", "Ga", "N", "Ga", "N", "Ga", "N", "Ga", "N", "Ga", "N", "Ga", "N", "Ga", "N", "Ga", "N", "Ga", "N", "Ga", "N", "Ga", "Ga", "Ga", "Ga", "N", "N", "N", "N", "Ga", "N", "N", "N", "Ga", "Ga", "N", "Ga", "N", "Ga", "Ga", "Ga", "N", "N", "Ga", "N", "Ga", "Ga", "N", "N", "N", "N", "Ga", "Ga", "N", "N", "Ba", "Ba", "Ba", "Si", "Si", "Si", "Si", "Si", "Si", "Si", "Si", "Si", "Si", "Si", "Si", "Si", "Si", "Si", "Si", "Si", "Si", "Ba", "Ba", "Ba", "Si", "Si", "Si", "Si", "Si", "Si", "Si", "Si", "Si"], "cartesian_positions_angstrom": [[3.203, 3.424, -15.209], [-1.084, 3.368, -15.201], [1.111, 8.561, -15.201], [-3.175, 6.3, -14.69], [-1.069, 1.034, -14.659], [1.097, 6.228, -14.654], [-5.256, 5.39, -13.814], [-1.096, 5.39, -13.811], [3.205, 5.309, -13.747], [0.88, 3.048, -12.503], [-0.848, 8.241, -12.497], [-3.177, 3.164, -12.417], [-5.259, 5.368, -12.125], [-1.095, 5.366, -12.122], [-4.847, 5.112, -10.274], [-1.523, 5.113, -10.273], [1.606, 8.368, -10.135], [-1.604, 3.175, -10.132], [-1.581, 8.471, -10.022], [1.584, 3.278, -10.021], [4.784, 5.106, -9.774], [1.594, 5.106, -9.771], [-3.186, 5.8, -9.359], [-3.187, 7.748, -9.257], [0.036, 0.652, -9.189], [-0.033, 5.846, -9.186], [-0.044, 2.606, -9.197], [0.046, 7.801, -9.196], [3.189, 7.845, -9.184], [3.189, 5.875, -9.132], [-3.188, 5.2, -7.452], [3.189, 3.217, -7.354], [0.038, 10.378, -7.332], [-0.037, 5.183, -7.33], [-3.188, 3.25, -7.329], [-0.009, 3.235, -7.329], [0.01, 8.43, -7.328], [3.189, 5.164, -7.269], [-4.755, 5.838, -6.454], [-1.621, 5.838, -6.454], [4.798, 5.834, -6.429], [1.58, 5.834, -6.428], [1.595, 2.597, -6.444], [-1.594, 7.791, -6.443], [-1.599, 2.605, -6.429], [1.6, 7.799, -6.428], [1.589, 5.189, -4.588], [1.595, 3.235, -4.594], [-1.603, 5.196, -4.608], [-1.595, 3.241, -4.587], [4.788, 5.189, -4.588], [-1.594, 8.43, -4.594], [-4.773, 5.196, -4.608], [1.595, 8.435, -4.587], [0.0, 2.599, -3.682], [0.0, 0.642, -3.682], [-3.188, 2.599, -3.682], [3.188, 5.836, -3.682], [3.188, 2.599, -3.682], [-3.188, 5.836, -3.682], [0.0, 7.792, -3.682], [0.0, 5.836, -3.682], [3.188, 5.196, -1.841], [3.188, 3.239, -1.841], [0.0, 5.196, -1.841], [0.0, 3.239, -1.841], [0.0, 0.002, -1.841], [0.0, 8.433, -1.841], [-3.188, 5.196, -1.841], [-3.188, 3.239, -1.841], [1.594, 2.599, -0.92], [-4.783, 5.836, -0.92], [-1.594, 2.599, -0.92], [4.783, 5.836, -0.92], [-1.594, 7.792, -0.92], [-1.594, 5.836, -0.92], [1.594, 7.792, -0.92], [1.594, 5.836, -0.92], [4.783, 5.196, 0.92], [-1.594, 8.433, 0.92], [1.594, 5.196, 0.92], [1.594, 3.239, 0.92], [-4.783, 5.196, 0.92], [1.594, 8.433, 0.92], [-1.594, 5.196, 0.92], [-1.594, 3.239, 0.92], [3.188, 2.599, 1.841], [-3.188, 5.836, 1.841], [0.0, 2.599, 1.841], [0.0, 0.642, 1.841], [0.0, 7.792, 1.841], [0.0, 5.836, 1.841], [-3.188, 2.599, 1.841], [3.188, 5.836, 1.841], [0.0, 0.002, 3.682], [0.0, 8.433, 3.682], [3.188, 5.196, 3.682], [3.188, 3.239, 3.682], [-3.188, 5.196, 3.682], [-3.188, 3.239, 3.682], [0.0, 5.196, 3.682], [0.0, 3.239, 3.682], [-1.599, 7.786, 4.589], [-1.594, 5.832, 4.595], [1.585, 2.599, 4.609], [-4.784, 5.838, 4.589], [1.6, 7.786, 4.589], [1.594, 5.832, 4.595], [-1.585, 2.599, 4.609], [4.784, 5.838, 4.589], [4.788, 5.203, 6.43], [-4.787, 5.203, 6.431], [-1.593, 5.195, 6.446], [1.594, 5.195, 6.445], [-1.609, 8.431, 6.43], [1.61, 8.431, 6.43], [1.567, 3.241, 6.455], [-1.566, 3.241, 6.456], [0.0, 7.763, 7.271], [3.198, 5.834, 7.331], [-3.198, 5.834, 7.332], [0.0, 0.654, 7.332], [3.227, 7.782, 7.334], [-3.226, 7.782, 7.333], [0.0, 5.816, 7.357], [0.001, 2.605, 7.455], [0.001, 8.474, 9.134], [0.0, 10.444, 9.188], [3.234, 5.206, 9.2], [-3.233, 5.205, 9.201], [3.155, 3.251, 9.19], [-3.153, 3.25, 9.193], [0.001, 5.152, 9.261], [0.001, 3.204, 9.363], [1.595, 7.705, 9.776], [-1.595, 7.705, 9.774], [-1.605, 5.877, 10.026], [1.606, 5.876, 10.027], [-4.793, 5.775, 10.137], [4.794, 5.774, 10.139], [1.664, 2.519, 10.279], [-1.66, 2.518, 10.28], [2.089, 2.772, 12.13], [-2.072, 2.774, 12.132], [0.008, 0.573, 12.425], [2.336, 5.652, 12.505], [-2.312, 5.652, 12.509], [0.012, 7.913, 13.76], [2.088, 2.8, 13.82], [-2.07, 2.801, 13.821], [-4.26, 3.641, 14.671], [4.281, 3.641, 14.667], [0.01, 3.712, 14.702], [4.296, 5.973, 15.213], [-4.276, 5.974, 15.213], [0.011, 6.03, 15.223], [0.01, 0.874, 16.333], [-2.136, 6.062, 16.299], [2.158, 6.062, 16.299], [0.01, 3.203, 16.998], [-2.123, 8.366, 16.986], [2.144, 8.365, 16.99], [0.01, 9.247, 17.67], [-2.119, 4.072, 17.66], [2.141, 4.07, 17.66], [0.012, 6.329, 18.888], [4.266, 6.346, 18.888], [-4.246, 6.345, 18.888], [0.01, 9.246, 20.105], [-2.119, 4.071, 20.116], [2.141, 4.07, 20.116], [0.011, 3.203, 20.775], [-2.122, 8.366, 20.788], [2.143, 8.364, 20.783], [0.011, 0.874, 21.441], [-2.136, 6.062, 21.476], [2.158, 6.061, 21.476]]}}], "notes_on_the_results": {"notes": ["the search could add or remove atoms at the chemical potentials given, as if from a reservoir, and the interface energy includes what that gained; had the two crystals been their only source, with pure elements left over, the same cells would give 0.63 J/m², or less if those elements reacted in turn"]}, "run_times": ["structure search with the learned potential PET-MAD (177 atoms): 950 s on 16 vCPUs (AMD EPYC).", "r²SCAN relaxation in our DFT code (177 atoms): 230 s on 16 vCPUs (AMD EPYC).", "r²SCAN single point in our DFT code (177 atoms): 963 s on 16 vCPUs (AMD EPYC)."]}